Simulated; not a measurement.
{"formula": "EuMn2P2", "space_group": "P-3m1", "property": "optical response and colour of a metal", "method": {"name": "r²SCAN", "program": "dft", "known_error": "In our tests on 21 metals, its reflectance near 633 nm missed the measured one by 4 percentage points in the median, but by 19 to 28 in copper, TiN and AuAl₂, and in an earlier test by 38 in VN."}, "notes": ["The spectrum is that of independent particles, without local fields or spin–orbit coupling. The free electrons' damping isn't calculated, but taken as 0.1 eV. The transitions between bands are smeared by 0.1 eV, and their lifetimes, which would smooth peaks and dips, are left out.", "A reflectance is a flat surface's at normal incidence, and the colour is that of its mirror reflection in daylight. They and ε are means over polarisations. The film is free-standing and has that mean ε, and the sunlight is AM1.5G. The sphere is far smaller than the wavelength, and a value for a range is a mean over photon energy.", "These are the figures of the magnetic order that is given, and can change much with that order. The plasma energy and colour can be far off if the moments are false. r²SCAN misplaces the f levels of Eu, so the transitions from or to them are unreliable.", "The lowest plasmon is taken as the first energy at which ε₁ rises through zero with an ε₂ under 2, or under 5 if that zero is sharp. The strongest peak of energy loss can lie far higher. Over 8 eV ε₁ often grazes zero, so the plasmon can be many eV wide, and another zero could have counted. Its energy hasn't been tested against measurement.", "The remaining notes are on the crystal's structure and ground state.", "r²SCAN can make the volume of a compound of divalent Eu 5% too small.", "r²SCAN can give a metal moments that are too large, or that the real one lacks, and can choose the wrong order.", "r²SCAN's large moments on Mn made several metals' volumes over 5% too large in our tests."], "caution": "The crystal's structure or ground state is in some doubt; see the notes after the results.", "structure": {"cell": {"a": 4.091, "c": 6.865}, "sites": [["Eu", "1a", 0, 0, 0], ["Mn", "2d", "1/3", "2/3", 0.3815], ["P", "2d", "1/3", "2/3", 0.7313]], "relaxed_in": "r²SCAN", "starting_structure": "a measured one from the Crystallography Open Database"}, "values": {"unscreened_plasma_energy_of_free_electrons_eV": 1.49, "least_unscreened_plasma_energy_over_polarisations_eV": 0.43, "polarisation_of_plasmon_and_onset": "across c", "lowest_plasmon_eV": 16.18, "interband_onset_eV": null, "reflectance_percent": {"450 nm": 36, "550 nm": 33, "633 nm": 34, "650 nm": 35}, "permittivity_at_633_nm": {"ε1": 8.1, "ε2": 8.6}, "interband_ε2": {"0.5 eV": 11, "0.75 eV": 6.0, "1 eV": 8.1, "1.25 eV": 6.1, "1.5 eV": 5.6, "2 eV": 8.3, "3 eV": 8.3, "5 eV": 7.9}, "colour_CIELAB": {"L*": 65, "a*": 0, "b*": -2, "C*": 2}, "sunlight_absorbed_by_an_opaque_piece_percent": 66, "daylight_through_a_10_nm_film_percent": 44, "width_of_hyperbolic_range_eV": 0.0, "absorption_of_a_small_sphere_in_water_um2_per_um3": {"400 to 700 nm": 11, "700 to 1350 nm": 4.6}, "mean_interband_ε2_from_800_to_2500_nm": 6.8}, "ground_state": {"method": "r²SCAN", "program": "dft", "energy_above_hull_meV_per_atom": 0, "magnetic_order": "antiferromagnetic", "kind_of_order_is_decided_in_this_method": false}, "notes_on_the_results": {"notes": ["The free electrons' plasma energy is 1.49 eV (1.8 across c and 0.4 along c). The plasmon is given for light polarised across c, where the crystal conducts best. That polarisation's ε₁ first rises through zero at 0.74 eV, but with an ε₂ of 6.5 that is too damped to count as a plasmon. The lowest zero that is sharp, or has little loss, is the plasmon at 16.18 eV.", "Up to 8 eV, the mean ε₂ of the transitions between bands has a local peak of 9.4 at 2.8 eV. For light polarised across c, the ε₂ of the transitions between bands is already over 1 at 0.3 eV, the lowest energy that is looked at, so no onset is given. A clear window, in which it stays under 1 just above the plasmon, is looked for only where the plasmon lies under 5 eV.", "At 633 nm, depending on the polarisation, it reflects 31% across c and 41% along c, a contrast of 10 points.", "Between 0.5 and 5 eV, a small sphere of it in water absorbs with its most prominent peak at 0.72 eV, where its cross-section for each volume is 6.8 μm² per μm³ and ε is −0.86 + 7.0i for the polarisation that absorbs most. By 5 eV that cross-section has risen further, to 38. The sphere's plasmon needs ε₁ near −3.5 and a small ε₂.", "From 0.3 eV, the lowest energy that is looked at, to 0.74 eV, ε₁ is negative for one polarisation and positive for another, and that is the widest of several such stretches. But to count as hyperbolic it has to be larger in size than ε₂ in both, and no such range is 0.05 eV wide. Within that stretch it comes nearest at 0.48 eV, where ε is −14 + 18i across c and 16 + 6.5i along c.", "The remaining notes are on the crystal's structure and ground state.", "An atom of Mn has a shortest bond of 2.40 Å, against 2.53 in the starting structure.", "The magnetic order is undecided, since the lowest states are too close to rank with confidence.", "r²SCAN puts europium's filled 4f states too high, which often closes a gap. In that functional the crystal's electrons nearly fill whole bands, so the real one may well be a semiconductor."]}, "run_times": {"this_property": ["r²SCAN single point with independent-particle optics (10 atoms, 676 k-points, 102 empty bands, spin-polarised): 19 min on 16 vCPUs (AMD EPYC)."]}}